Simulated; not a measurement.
{"formula": "InMo4S8", "space_group": "F-43m", "property": "electric field gradients and quadrupole couplings", "method": {"name": "r²SCAN", "program": "dft", "known_error": "In our tests on 74 crystals, none a known magnet or with a U, 83 quadrupole couplings lay typically 10% from the measured ones, but small ones can be far off, and in four salts with nearly degenerate d orbitals Fe's Mössbauer splittings were mostly 1.6 to 3 times too large."}, "notes": ["The gradients are for atoms at rest. Vzz is the tensor's principal value of largest size. A coupling is the size of eQVzz/h, for the isotope's tabulated quadrupole moment Q (Stone, IAEA, INDC(NDS)-0833, 2021). A site's number counts its element's sites in the structure's order.", "Spin–orbit coupling is left out, which can move the gradients at and beside In. In our tests it moved some heavy elements' by next to nothing, and Bi's in Bi₂Se₃ by over half.", "The remaining notes are on the crystal's structure and ground state.", "r²SCAN can choose the wrong magnetic order, or give one to a crystal that really has none."], "caution": "The crystal's structure or ground state is in some doubt; see the notes after the results.", "values": {"sites": {"In": {"Vzz_1e21_V_per_m2": 1.89, "asymmetry": 0.0, "isotope": "115In", "quadrupole_coupling_size_MHz": 35.2, "highest_NQR_line_MHz": 5.87}, "Mo": {"Vzz_1e21_V_per_m2": 2.7, "asymmetry": 0.0, "isotope": "95Mo", "quadrupole_coupling_size_MHz": 1.43, "highest_NQR_line_MHz": 0.43}, "S1": {"Vzz_1e21_V_per_m2": 3.57, "asymmetry": 0.04, "Vzz_axis": "along ⟨111⟩ (towards a neighbouring In)", "isotope": "33S", "quadrupole_coupling_size_MHz": 6.0, "highest_NQR_line_MHz": 3.0}, "S2": {"Vzz_1e21_V_per_m2": -5.1, "asymmetry": 0.03, "isotope": "33S", "quadrupole_coupling_size_MHz": 8.55, "highest_NQR_line_MHz": 4.28}}}, "structure": {"cell": {"a": 9.938}, "sites": [["In", "4a", 0, 0, 0], ["Mo", "16e", 0.3989, 0.3989, 0.3989], ["S", "16e", 0.1407, 0.1407, 0.1407], ["S", "16e", 0.6313, 0.6313, 0.6313]], "relaxed_in": "r²SCAN", "starting_structure": "a guess, made by putting other elements into a known structure and scaling its cell"}, "ground_state": {"method": "r²SCAN", "program": "dft", "energy_above_hull_meV_per_atom": 15, "magnetic_order": "ferromagnetic", "kind_of_order_is_decided_in_this_method": false}, "notes_on_the_results": {"notes": ["By Löwdin's projections, S1's p orbital along the axis of Vzz holds 1.46 electrons, and the two across it 1.58 each on average; S2's p orbital along the axis of Vzz holds 1.51 electrons, and the two across it 1.40 each on average. These counts move charge from anions to cations, so they compare only between sites with like neighbours, and to about 0.03 electron. In our tests an imbalance of under 0.2 electron followed the gradient poorly.", "The gradients are those of the magnetic state, whose order, uneven filling of the orbitals or slight distortion can give a site a gradient or an asymmetry that the structure's symmetry forbids. Where it makes a site's atoms differ, the largest is given. Vzz runs from +3.42 to +3.57 at S1, from −5.10 to −4.04 at S2 and from +1.97 to +2.70 at Mo. An NQR line leaves out the hyperfine field of that order, which would split it.", "The remaining notes are on the crystal's structure and ground state.", "The magnetic order is undecided, since the lowest states are too close to rank with confidence.", "A distortion to a lower symmetry strains the crystal by up to 1.3% and shifts atoms by up to 0.05 Å, which is averaged out in the structure that is given. Before that averaging, 3/4 of Mo has 6 S at 2.34 to 2.63 Å and 1/4 has 6 S (3 at 2.36 and 3 at 2.64 Å). Without that distortion it may have no gap.", "In r²SCAN, a gap as narrow as this crystal's is often half the real one, or less.", "The search for the ground state also went on from the structure and moments of another calculation of this crystal, which had ended lower than its usual starts, and whose times aren't counted here. That calculation began from its own structure, in space group F-43m, which may have been a measured one."]}, "run_times": {"this_property": ["r²SCAN single point with electric field gradients (13 atoms, 196 k-points, spin-polarised): 86 s on 4 vCPUs (Intel Xeon).", "r²SCAN single point (13 atoms, 196 k-points, spin-polarised): 59 s on 4 vCPUs (Intel Xeon).", "Together these used 9.7 vCPU-minutes."]}}